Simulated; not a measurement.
{"formula": "ZrS3", "space_group": "P2_1/m", "property": "the optical frequencies, with the atoms that move in each", "method": {"name": "lattice dynamics at Γ, starting from the crystal as relaxed in HSEsol", "program": "our DFT code", "run_in": "HSEsol", "as_run": ["Our DFT code calculated the vibrations at Γ by perturbation theory in HSEsol, for the relaxed crystal. The force constants come from a coarser k-mesh than usual, and are corrected by the change that r²SCAN shows between the two."], "in_general": "The harmonic frequencies at the zone centre of the primitive cell are calculated in the ground state's own method and magnetic order, for a metal or an insulator. They leave out the longitudinal shift, anharmonicity and the rest of the zone, so they can't show that a crystal is stable. Against 15 or more crystals' measurements, r²SCAN's and HSE06's highest frequency was typically 2 or 3% off, more if soft. Our DFT code gives the force constants, or VASP the forces on displaced atoms, from which our own scripts take them. The scripts impose the crystal's symmetry and the acoustic sum rule, and find the modes."}, "notes": ["Our DFT code calculated the vibrations at Γ by perturbation theory in HSEsol, for the relaxed crystal. The force constants come from a coarser k-mesh than usual, and are corrected by the change that r²SCAN shows between the two."], "structure": {"cell": {"a": 5.1, "b": 3.604, "c": 9.132, "beta": 97.37}, "sites": [["Zr", "2e", 0.2153, 0.25, 0.3487], ["S", "2e", 0.0256, 0.25, 0.8223], ["S", "2e", 0.6226, 0.25, 0.8222], ["S", "2e", 0.7377, 0.25, 0.4465]], "relaxed_in": "HSEsol", "starting_structure": "a calculated one from the Materials Project"}, "values": {"lowest_optical_vibration_at_Γ_in_cm⁻¹": 78, "highest_vibration_at_Γ_without_the_longitudinal_shift_in_cm⁻¹": 557}, "notes_on_the_results": {"notes": ["Optical vibrations at Γ in cm⁻¹, each with the element that has the largest share of its kinetic energy: 78 (83% S), 91 (90% S), 95 (52% Zr), 117 (51% Zr), 144 (52% S), 148 (100% S), 153 (100% S), 225 (100% S), 235 (99% S), 247 (100% S), 249 (53% S), 255 (51% Zr), 284 (79% S), 284 (80% S), 290 (73% S), 313 (58% S), 327 (76% S), 330 (89% S), 361 (70% S), 554 (99% S), 557 (99% S). In a polar crystal these are the transverse frequencies.", "Each element's frequency in cm⁻¹, if one of its atoms moved in every primitive cell, all in step, with the other atoms held, as a root mean square over sites and directions: Zr 210 and S 283. That leaves out the forces between an atom and its own copies, the nearest 3.6 Å away, so an atom that moved alone could be far faster. The root mean square of all the frequencies at Γ, with the three acoustic ones as zero, is 267 cm⁻¹."]}, "run_times": {"this_calculation": ["Our DFT code, HSEsol DFPT Γ-point phonons with their ground state (8 atoms, 50 k-points): 9.1 min on 16 vCPUs (AMD EPYC).", "Our DFT code, r²SCAN DFPT Γ-point phonons with their ground state, 2 runs (8 atoms): 6 s (50 k-points) and 23 s (96 k-points) on 16 vCPUs (AMD EPYC).", "Together these used 2.5 vCPU-hours."]}}